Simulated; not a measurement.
{"material": "amorphous Hf₅₀La₃₉Si₁₁ oxynitride with 47% N", "nominal_atomic_percent": {"Hf": 20.31, "La": 15.84, "N": 27.91, "O": 31.47, "Si": 4.47}, "how_its_cells_were_made": "The learned potential PET-MAD-S 1.6 cooled 6 melts of about 100 atoms (starting temperature 4400 to 4500 K) at 96 to 99 K/ps, with its pressure corrected to DFT's, to 45% of their starting temperature, and then to 300 K in a few ps. VASP, in r²SCAN+rVV10 without spin, then relaxed each glass's atoms and volume at 0 K. Springs kept the hot anions from pairing. So fast a quench leaves more disorder than a real glass has, and the composition may really crystallise or unmix.", "cell": "Number 3 of 6. One cell's values scatter about the glass's.", "atoms_in_the_cell": {"Hf": 20, "La": 15, "N": 27, "O": 30, "Si": 4}, "structure": {"method": "A learned potential's quench, last relaxed in r²SCAN+rVV10 by our DFT code.", "cubic_cell_side_angstrom": 11.216, "positions_angstrom": {"Hf": [[9.88, 10.83, 1.36], [10.78, 4.56, 2.48], [10.13, 6.86, 4.97], [2.22, 5.35, 3.87], [10.43, 1.66, 3.85], [5.29, 0.07, 8.15], [2.63, 0.56, 5.59], [2.51, 9.84, 7.72], [6.97, 10.62, 0.11], [4.44, 8.13, 1.77], [5.34, 0.06, 3.19], [7.73, 5.62, 3.08], [6.71, 5.2, 8.43], [8.37, 9.33, 3.59], [3.72, 5.75, 7.31], [7.74, 0.42, 5.35], [1.04, 7.06, 8.5], [0.94, 8.92, 0.06], [0.07, 1.75, 10.96], [8.85, 3.74, 5.61]], "La": [[8.25, 8.49, 8.12], [0.81, 2.95, 7.45], [4.98, 4.96, 1.74], [2.25, 4.78, 10.69], [5.14, 2.9, 5.51], [3.65, 0.31, 11.09], [4.68, 8.6, 5.3], [8.6, 7.63, 0.57], [10.83, 10.44, 6.14], [9.44, 4.55, 10.4], [2.1, 2.11, 2.41], [8.33, 1.49, 8.81], [7.67, 2.22, 1.84], [1.38, 8.8, 3.38], [4.81, 8.02, 9.69]], "N": [[11.0, 5.5, 9.1], [5.75, 0.63, 1.27], [7.03, 3.58, 9.72], [10.4, 2.56, 9.32], [4.69, 4.63, 8.8], [6.57, 10.01, 4.28], [6.0, 4.9, 4.14], [8.06, 9.64, 1.54], [8.26, 5.93, 5.16], [9.42, 1.7, 5.82], [10.95, 9.03, 1.61], [9.23, 3.62, 3.51], [8.56, 0.76, 0.02], [5.74, 6.55, 6.7], [0.16, 10.89, 10.72], [3.02, 7.67, 7.73], [1.43, 0.37, 7.25], [10.48, 4.55, 6.42], [3.75, 10.28, 9.26], [9.73, 8.69, 10.04], [6.71, 10.24, 9.18], [6.99, 4.07, 6.61], [4.2, 10.59, 6.5], [0.37, 6.18, 3.64], [9.22, 0.06, 3.49], [10.65, 7.27, 6.99], [10.89, 1.51, 1.8]], "O": [[6.89, 6.99, 9.66], [3.0, 2.39, 6.27], [6.59, 1.1, 6.87], [0.76, 9.21, 8.8], [3.2, 5.02, 5.54], [2.72, 4.39, 2.19], [8.47, 9.87, 6.05], [7.14, 4.36, 1.53], [8.63, 5.83, 8.18], [3.23, 7.03, 3.3], [9.4, 5.59, 1.46], [3.81, 1.25, 3.84], [2.06, 5.11, 8.26], [1.49, 7.12, 10.49], [0.22, 3.97, 0.63], [1.99, 9.51, 5.52], [8.74, 7.39, 3.17], [2.59, 9.28, 1.06], [9.76, 10.75, 8.29], [2.03, 2.07, 11.08], [0.87, 3.44, 3.76], [3.99, 6.69, 0.4], [0.96, 0.66, 4.31], [6.15, 7.05, 2.22], [10.42, 8.78, 4.5], [4.98, 1.74, 9.29], [4.08, 9.63, 3.2], [5.33, 9.24, 0.39], [4.48, 3.45, 11.2], [6.57, 1.57, 4.01]], "Si": [[5.32, 3.32, 9.79], [10.17, 5.72, 7.63], [10.6, 10.01, 9.45], [6.65, 5.52, 5.64]]}}, "density": {"method": "The volume that VASP's r²SCAN+rVV10 gave after the learned potential's quench.", "known_error": "It was 4% from the measured density (root mean square) in 45 oxide glasses and dense films.", "g_per_cm3": 7.79}, "thermal_conductivity": {"method": "Calculated by the harmonic theory of Allen and Feldman, in r²SCAN+rVV10 without spin, by our plane-wave PAW DFT code. That relaxed the cell's atoms again at its volume, to 0.003 eV/Å, and found its force constants by perturbation theory, at 500 eV and Γ. They were interpolated to 4×4×4 wavevectors, with the long-ranged forces of the Born charges. A mode's diffusivity sums its couplings to the others by the heat flux, and we gave that sum's delta function a Gaussian's standard deviation of 1 meV, which is four spacings of the lower half of the modes. The modes have Bose–Einstein statistics, and the structure is frozen at every temperature. Anharmonicity, the long free paths of sound waves, any electrons' heat and a film's interfaces are left out.", "known_error": "It usually reads low, and it failed its check on films. For about 55 bulk oxide glasses at room temperature, it gave a median 0.8 of the measured value, and 0.65 to 1.1 for eight in ten. About a quarter of those were measured as diffusivities, which we multiplied by our own heat capacities. For 19 oxide and nitride films the median was 0.8 too, but that range was 0.5 to 1.6, and it predicted the changes between one laboratory's films no better than assuming none. In–Zn and In–Ga–Zn oxides read 0.45 to 0.75, and no oxide of Hf or Zr could be checked. Other temperatures are nearly unchecked, and the cold values can be much lower still, as Si₃N₄'s was at 100 K.", "cautions": ["Some of these results are doubtful; see the notes after them."], "at_300_k_w_per_m_k": 0.709, "along_x_y_and_z_at_300_k_w_per_m_k": [0.752, 0.69, 0.686], "by_temperature_w_per_m_k": {"100 K": 0.392, "150 K": 0.515, "200 K": 0.604, "250 K": 0.666, "300 K": 0.709, "400 K": 0.763, "500 K": 0.793, "600 K": 0.811}, "notes_on_the_results": {"cautions": ["In this cell, some interpolated modes away from Γ are imaginary, and are left out."]}}, "dielectric_response": {"method": "Perturbation theory in r²SCAN+rVV10 by our DFT code, on a shifted 2×2×2 mesh, with the ions' part from the harmonic modes at Γ. One soft mode can dominate that part in a cell.", "known_error": "These weren't themselves checked against measurements. In 356 oxide cells both constants were a median 2% above those of a method in VASP, whose static constant erred by about 25% against measured oxides. That one was 1.6 to 1.8 times too high for five of nine films with much La or Zr, and only 0.4 to 0.6 of the four highest measured constants, those of Nb₂O₅, SrTa₂O₆, LaLuO₃ and a bismuth borate.", "electronic_dielectric_constant": 5.49, "static_dielectric_constant": 35.8, "mean_born_charges_e": {"Hf": 4.55, "La": 4.22, "N": -3.17, "O": -2.7, "Si": 3.08}}, "run_times": ["r²SCAN+rVV10 relaxation, perturbation theory with a field and Allen–Feldman sums in our DFT code (96 atoms): 798 s on 16 vCPUs (AMD EPYC)."]}